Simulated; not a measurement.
{"formula": "In2SbP", "space_group": "P-4m2", "property": "a calculation that gave no result", "of": {"calculation": "an absorption spectrum with spin–orbit coupling", "settings": {"gap": "HSE06", "wavelength": 589, "thickness": 500}}, "method": {"name": "an absorption spectrum with spin–orbit coupling, for the crystal as relaxed in r²SCAN+rVV10", "program": "dft"}, "notes": ["The remaining notes are on the crystal's structure and ground state.", "The ground state's two gaps alone don't show whether spin–orbit coupling has inverted the bands."], "caution": "The crystal's structure or ground state is in some doubt; see the notes after the results.", "structure": {"cell": {"a": 4.38, "c": 6.221}, "sites": [["In", "2g", 0, 0.5, 0.2748], ["Sb", "1a", 0, 0, 0], ["P", "1c", 0.5, 0.5, 0.5]], "relaxed_in": "r²SCAN+rVV10", "starting_structure": "a calculated one from the Open Quantum Materials Database"}, "ground_state": {"method": "r²SCAN+rVV10", "program": "dft", "energy_above_hull_meV_per_atom": 51, "magnetic_order": "none"}, "notes_on_the_results": {"notes": ["With spin–orbit coupling r²SCAN's bands have no gap, against 0.12 eV without it, and a metal's spectrum with the coupling hasn't been set up here.", "The remaining notes are on the crystal's structure and ground state.", "In r²SCAN+rVV10, a gap as narrow as this crystal's is often half the real one, or less."]}, "run_times": {"this_calculation": ["r²SCAN single point, 2 runs (4 atoms): 11 s (72 k-points) and 11 s (288 k-points) on 4 vCPUs (AMD EPYC).", "r²SCAN single point with band energies, 3 runs (4 atoms, 245 k-points): from 6 s (bands at 3 k-points) to 16 s (bands at 100 k-points) on 4 vCPUs (AMD EPYC), summing to 29 s.", "r²SCAN+SOC single point with band energies (4 atoms, 108 k-points, with a search for the band edges over many further k-points): 21 s on 16 vCPUs (AMD EPYC).", "Together these used 9.0 vCPU-minutes."]}}